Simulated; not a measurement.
{"step": "H in the O vacancy + H on a nearby anion → the vacancy + H₂, in a cell of charge +2", "site": "a vacancy of O", "place": "1.7 Å into the β-Ga₂O₃ from interface 1, β-Ga₂O₃(-201) under amorphous SiO₂", "stack": "amorphous SiO₂ on β-Ga₂O₃(-201)", "series": ["the reactions of one O vacancy (at O132, a vacancy of O) in a stack of amorphous SiO₂ on β-Ga₂O₃(-201), by the reagent", "the step H in the O vacancy + H on a nearby anion → the vacancy + H₂, in a cell of charge +2, at the O vacancy of β-Ga₂O₃ in a stack of amorphous SiO₂ on β-Ga₂O₃(-201), by its depth at interface 1, β-Ga₂O₃(-201) under amorphous SiO₂"], "model": "The clean cell has 249 atoms and is 10.6 × 10.6 Å in the plane. It repeats 14 Å of β-Ga₂O₃ and 13 Å of amorphous SiO₂, with no vacuum. The periodic stack has 14 Å of β-Ga₂O₃(-201), at its own lattice, and 13 Å of amorphous SiO₂, with two abrupt interfaces and no hydrogen. The glass was melted and quenched between the crystal's faces, with springs to keep the crystal whole, on the learned potential NEP89, and then annealed on the learned potential PET-MAD, while a restraint kept the layers from polarising along the normal. This one was chosen from 8 that r²SCAN relaxed, by their energies, gaps, built-in fields and odd coordinations. r²SCAN aged it by keeping whichever of 210 local disturbances lowered it, and relaxed its atoms and its period. In r²SCAN its highest filled orbital is a tail state, mostly on one O atom. It is one model of many possible local structures. In HSE06 the clean stack has filled states on O up to 0.4 eV over the crystal's valence edge, which can take a hole from a defect.", "method": "Plane-wave PAW DFT in our DFT code, with waves that fade out about a cutoff of 510 eV and end at 561, the one k-point (¼, ¼, ¼) and 0.01 eV of Gaussian smearing. A model of springs sketched routes for this step, with its possible partners and the sides from which they meet. A learned potential followed those, and proposed 4 routes. The meta-GGA r²SCAN took a single point at each one's top, and relaxed the ends of each, with all atoms free in a fixed lattice. It ran a climbing-image nudged elastic band of five inner images on 2 of them, and the one with about the lowest top is given, with a preference for the named bonds and for low ends. The screened hybrid HSE06 then relaxed that route's ends and band again. The values in the double range-separated hybrid HISS are single points on HSE06's structures. A charge's periodic images are removed by this study's own solution of Komsa and Pasquarello's model for layered dielectrics. A band edge is the bulk's in the same functional, lined up by the potential in its layer. Every functional's start, top and end were solved with a search for lower electronic states. This is one step at one site of one model, and another mechanism can be lower. The energies have no vibrations, tunnelling or temperature.", "known_errors": "Against 10 measured activation energies of H₂'s reaction with dangling bonds and of the H's loss, with zero-point terms, HSE06 was 0.35 eV off on average (16% of their size). That missed our marks, but beat predicting no change between like cases. The others' mean misses were: HISS 0.36 eV (17%), r²SCAN 0.39 eV (18%). At the Si and Ge of a channel, its barriers counted from H₂ in the gas were on average 0.33 eV too low (21%), and its energies to free an H atom 0.48 eV too high (18%). Some of the measured barriers count from H₂ dissolved in the oxide, which could move that first error by 0.1 eV (6%) either way. Those are all in Si, SiGe, SiC or SiO₂, and no other material's, passivant's or step's energy was checked. In 162 cases drawn at random, a wider search from another seed found a top over 0.1 eV lower in r²SCAN for 11, by up to 1.05 eV (65% of its barrier). In 124 cases, VASP's r²SCAN barrier on the same structures differed by 0.01 eV on average (0.9%).", "notes": ["In r²SCAN another route's start, with the reactants placed otherwise, lies 0.31 eV under this one's, so the barrier from there is that much higher."], "conventions": "The reaction energy is the end's less the start's. Each is this route's own local minimum, with the reactants or the products side by side, and their lowest form can lie well under it. Atoms keep their numbers in the clean stack, but for added ones and the site's own H, which follow those, and z runs across the layers. Each near atom is given in one periodic image, so a bond may cross the cell's edge. An IAO charge is an atom's charge in our DFT code's intrinsic atomic orbitals. This thin cell's gap is wider than the bulk's, so it can hold a carrier on atoms that it would leave in a thick layer.", "bonds_in_HSE06": {"broken": ["Ga51–H250", "Ga56–O245", "Ga57–H250", "O97–H251"], "formed": ["Ga56–O102", "Ga57–O205", "H250–H251"]}, "barrier_eV": {"HSE06": 1.13, "HISS": 1.14, "r²SCAN": 1.07}, "reaction_energy_eV": {"HSE06": 0.5, "HISS": 0.52, "r²SCAN": 0.44}, "agreement_of_the_functionals": {"spread_of_the_barrier": "0.07 eV, or 6% of HSE06's barrier", "all_give_the_reaction_energy_one_sign": true}, "paths": {"HSE06": {"distance_along_it_angstrom": [0.0, 0.58, 1.11, 1.68, 2.49, 3.29, 3.99], "uncorrected_energy_eV": [0.0, 0.09, 0.48, 1.1, 0.72, 0.58, 0.51], "lengths_angstrom": {"Ga51–H250": [1.82, 1.89, 2.07, 2.15, 2.2, 2.22, 2.2], "Ga52–H250": [2.39, 2.42, 2.49, 2.55, 2.44, 2.46, 2.48], "Ga56–O102": [2.98, 2.89, 2.85, 2.83, 2.77, 2.59, 2.08], "Ga56–O245": [2.03, 2.03, 2.04, 2.06, 2.08, 2.16, 2.61], "Ga57–O205": [3.72, 3.65, 3.54, 3.36, 2.91, 2.24, 2.11], "Ga57–H250": [1.67, 1.67, 1.66, 1.81, 2.2, 2.47, 2.5], "O97–H251": [0.98, 0.97, 0.99, 1.33, 1.95, 2.11, 2.12], "H250–H251": [2.14, 1.93, 1.47, 0.91, 0.76, 0.75, 0.75]}}, "r²SCAN": {"distance_along_it_angstrom": [0.0, 0.72, 1.61, 2.21, 2.82, 3.5, 3.88], "uncorrected_energy_eV": [0.0, 0.2, 1.06, 0.77, 0.6, 0.48, 0.46], "lengths_angstrom": {"Ga51–H250": [1.8, 1.93, 2.16, 2.19, 2.2, 2.22, 2.2], "Ga56–O102": [2.98, 2.87, 2.82, 2.78, 2.67, 2.2, 2.1], "Ga56–O245": [2.03, 2.04, 2.06, 2.08, 2.12, 2.43, 2.58], "Ga57–O205": [3.7, 3.59, 3.33, 3.01, 2.52, 2.15, 2.11], "Ga57–H250": [1.67, 1.66, 1.8, 2.09, 2.37, 2.48, 2.5], "O97–H251": [0.99, 0.98, 1.34, 1.84, 2.06, 2.12, 2.13], "H250–H251": [2.15, 1.79, 0.91, 0.76, 0.75, 0.75, 0.75]}}}, "hydrogen's_vibrations_in_r²SCAN": {"moving_atoms_with_all_others_held": ["H250", "H251"], "harmonic_modes_per_cm": {"start": [711, 1002, 1090, 1110, 1720, 3228], "top": ["385i", 604, 960, 1260, 1552, 2168], "end": [394, 459, 625, 727, 843, 4231]}, "zero_point_energy_to_add_eV": {"barrier": {"H": -0.144, "D": -0.102}, "reverse_barrier": {"H": -0.046, "D": -0.032}, "reaction_energy": {"H": -0.098, "D": -0.069}}}, "rates": {"about": "Estimates as (kT/h) exp(−barrier/kT), with any zero-point term above, and with no entropy or tunnelling. They are for atoms that already lie as at that end, so the supply of a reactant isn't in them. A barrier under 0.15 eV has none, nor has a path with no top between its ends, or an end that is held or that lies over a dip. The isotope ratio is from the harmonic partition functions of the modes above. An error of 0.1 eV is a factor of 18 at 125 °C, and of 6 at 400 °C.", "forward at 125 °C": {"log10_per_second": {"HSE06": 0.4, "HISS": 0.3, "r²SCAN": 1.2}, "spread_in_decades": 0.9, "rate_over_that_with_D_for_every_moving_H": 3.5}, "forward at 400 °C": {"log10_per_second": {"HSE06": 5.8, "HISS": 5.7, "r²SCAN": 6.2}, "spread_in_decades": 0.5, "rate_over_that_with_D_for_every_moving_H": 2.2}, "reverse at 125 °C": {"spread_in_decades": 0.3, "rate_over_that_with_D_for_every_moving_H": 2.2}, "reverse at 400 °C": {"spread_in_decades": 0.1, "rate_over_that_with_D_for_every_moving_H": 2.0}}, "electrons_in_HSE06": {"gap of β-Ga₂O₃, eV": 4.19, "start": {"iao_charges": {"H250": -0.22, "H251": 0.39, "Ga57": 1.08, "Ga51": 1.06, "Ga52": 1.11, "O97": -0.64}, "localised orbitals over the valence edge of β-Ga₂O₃": [{"eV": 5.22, "spin": "both", "filling": 0.0, "largest_shares": {"Ga57": 0.15, "Ga51": 0.08, "H250": 0.07, "O144": 0.05}}]}, "top": {"iao_charges": {"H250": -0.16, "H251": 0.25, "Ga57": 1.16, "Ga51": 1.11, "Ga52": 1.11, "O97": -0.72}, "localised orbitals over the valence edge of β-Ga₂O₃": [{"eV": 4.96, "spin": "both", "filling": 0.0, "largest_shares": {"Ga57": 0.19, "O144": 0.07, "O185": 0.05, "Ga56": 0.04}}]}, "end": {"iao_charges": {"H250": 0.04, "H251": 0.07, "Ga57": 1.21, "Ga51": 1.11, "Ga52": 1.12, "O97": -0.77}}}, "ends_in_HSE06": {"start": [{"atom": "H250", "bonds_angstrom": {"Ga57": 1.67, "Ga51": 1.823}, "bond_angles_degrees": [148.9]}, {"atom": "H251", "bonds_angstrom": {"O97": 0.983}}, {"atom": "Ga57", "bonds_angstrom": {"H250": 1.67, "O145": 1.794, "O144": 1.845, "O185": 1.861}, "bond_angles_degrees": [88.3, 91.9, 95.7, 105.9, 128.4, 153.0]}, {"atom": "Ga51", "bonds_angstrom": {"H250": 1.823, "O120": 1.871, "O135": 1.924, "O128": 1.951, "O114": 2.023, "O97": 2.101}}, {"atom": "Ga52", "bonds_angstrom": {"O91": 1.865, "O113": 1.885, "O129": 1.937, "O138": 1.959, "O114": 2.045}}, {"atom": "O97", "bonds_angstrom": {"H251": 0.983, "Ga41": 1.961, "Ga42": 1.966, "Ga51": 2.101}, "bond_angles_degrees": [92.1, 95.7, 97.0, 111.7, 118.9, 127.2]}], "end": [{"atom": "H250", "bonds_angstrom": {"H251": 0.751}}, {"atom": "H251", "bonds_angstrom": {"H250": 0.751}}, {"atom": "Ga57", "bonds_angstrom": {"O145": 1.813, "O144": 1.842, "O185": 1.883, "O205": 2.11}, "bond_angles_degrees": [89.0, 97.7, 102.6, 110.6, 130.5, 130.7]}, {"atom": "Ga51", "bonds_angstrom": {"O120": 1.848, "O97": 1.901, "O135": 1.925, "O128": 2.001, "O114": 2.005}}, {"atom": "Ga52", "bonds_angstrom": {"O91": 1.834, "O113": 1.893, "O129": 1.902, "O138": 1.953, "O114": 2.075}}, {"atom": "O97", "bonds_angstrom": {"Ga41": 1.845, "Ga42": 1.853, "Ga51": 1.901}, "bond_angles_degrees": [111.5, 116.1, 132.3]}]}, "near_atoms_in_HSE06_angstrom": {"start": {"H251": [0.09, 1.0, -0.32], "H250": [0.19, -0.88, 0.71], "O97": [0.45, 0.62, -1.16], "Ga51": [1.79, -0.62, -0.12], "Ga42": [-1.28, 0.1, -1.94], "Ga57": [-1.06, -0.26, 1.64], "O144": [-0.62, 1.51, 1.39], "O135": [2.16, 0.99, 0.88], "O91": [-1.56, -1.58, -1.23], "O103": [-2.26, 1.24, -0.96], "O114": [1.2, -2.33, -1.02], "Ga56": [1.07, 2.1, 1.79], "Ga41": [1.09, 2.32, -1.88], "Ga52": [-0.62, -2.89, -0.28], "O102": [-0.04, 3.23, -0.73], "Ga47": [-1.78, 2.76, 0.14], "O185": [-1.05, -1.85, 2.6], "O145": [-2.82, -0.37, 1.34], "O128": [2.65, -1.87, 1.11], "O120": [3.36, -0.29, -1.09], "O66": [-0.93, -0.06, -3.7], "O129": [0.45, -3.69, 1.12], "O90": [1.8, -0.72, -3.39], "Si152": [-0.09, -3.17, 2.61], "O138": [-2.18, -3.3, 0.83], "O245": [1.14, 1.43, 3.7], "Ga58": [-3.18, -2.1, 1.88], "O70": [1.25, 2.04, -3.67], "O246": [1.25, -2.54, 3.31], "O113": [-0.89, -4.59, -1.04], "O205": [-1.27, 1.16, 5.06], "Ga53": [-2.88, -4.82, -0.01]}, "top, those over 0.1 Å from the start": {"H251": [0.0, 0.0, 0.0], "H250": [-0.07, -0.63, 0.66], "O97": [0.47, 0.43, -1.17], "Ga51": [1.88, -0.63, -0.25], "Ga57": [-1.27, -0.07, 1.9], "O144": [-0.73, 1.62, 1.64], "Ga41": [1.06, 2.13, -1.77], "O102": [-0.05, 3.13, -0.65], "O185": [-1.02, -1.76, 2.54], "O145": [-2.96, -0.36, 1.44], "O120": [3.44, -0.31, -1.16]}, "end, those over 0.1 Å from the start": {"H251": [-0.08, -0.45, 0.57], "H250": [0.16, -0.96, 1.08], "O97": [0.57, 0.45, -1.24], "Ga51": [1.85, -0.58, -0.28], "Ga42": [-1.15, 0.08, -1.82], "Ga57": [-1.46, 0.13, 2.64], "O144": [-0.74, 1.54, 1.7], "O103": [-2.24, 1.17, -0.88], "Ga56": [0.92, 2.17, 1.25], "Ga41": [1.14, 2.11, -1.81], "O102": [0.07, 3.03, -0.44], "Ga47": [-1.81, 2.67, 0.19], "O185": [-1.02, -1.71, 2.63], "O145": [-2.96, -0.25, 1.7], "O120": [3.46, -0.31, -1.14], "O129": [0.43, -3.59, 1.17], "Si152": [-0.09, -3.05, 2.67], "O245": [1.23, 1.45, 3.74], "O246": [1.26, -2.43, 3.34], "O205": [-1.22, 0.93, 4.58]}}, "other_routes_in_r²SCAN": ["Its top lies 0.19 eV under the given one's."], "run_times": ["r²SCAN relaxation in our DFT code (249 atoms): 51 s on 16 vCPUs (AMD EPYC).", "r²SCAN single point with a search for lower states in our DFT code (249 atoms): 101 s on 16 vCPUs (AMD EPYC).", "sketches of the reaction's routes from a model of springs: 4 s on 2 vCPUs (Intel Xeon).", "searches for saddles and their ends with a learned potential, and not DFT (250 atoms): 54 s on one shared H100.", "r²SCAN single point in our DFT code, 4 runs (250 atoms): 47 to 148 s each on 16 vCPUs (AMD EPYC, Intel Xeon).", "r²SCAN relaxation of a reaction's end in our DFT code, 8 runs (250 atoms): 80 to 244 s each on 16 vCPUs (AMD EPYC, AMD EPYC 9755, Intel Xeon 6975P-C, Intel Xeon Platinum 8488C).", "r²SCAN elastic band in our DFT code, 2 runs (250 atoms): 37 to 47 s each on one H100.", "r²SCAN single point with a search for lower states in our DFT code, 3 runs (250 atoms): 12 s each on one H100.", "HSE06 relaxation in our DFT code (249 atoms): 293 s on 16 vCPUs (AMD EPYC).", "HSE06 single point with a search for lower states in our DFT code (249 atoms): 37 s on one H200.", "HSE06 relaxation of a reaction's end in our DFT code, 2 runs (250 atoms): 14 to 16 s each on one H100.", "HSE06 elastic band in our DFT code (250 atoms): 96 s on one H100.", "HSE06 single point with a search for lower states in our DFT code, 3 runs (250 atoms): 36 s each on one H100.", "HISS single point with a search for lower states in our DFT code, 4 runs (249 to 250 atoms): 50 to 61 s each on one H100.", "r²SCAN displacements of hydrogen in our DFT code, 3 runs (250 atoms): 484 to 1,078 s each on 16 vCPUs (AMD EPYC 9755, Intel Xeon 6975P-C, Intel Xeon Platinum 8259CL)."]}